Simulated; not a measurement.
{"formula": "NaSbS2", "space_group": "C2/c", "property": "point defect", "of": {"defect": "interstitial Sb"}, "method": {"name": "HSE06 supercell at one k-point, with the atoms held where r²SCAN left them after a search in PBEsol, and corrected for its size", "program": "VASP 6.6.1, with our DFT code for the band gap and the permittivities, and pydefect 0.10.1 for the correction", "known_error": "This sort of defect wasn't checked systematically, but donors' levels deeper than 0.1 eV were 0.3 eV from measured ones on average, and anion vacancies' 0.5 eV."}, "notes": ["Charges from +3 to −1 were calculated, in a supercell of 48 atoms whose images lie 10.8 Å apart. There, at one mean-value k-point, away from Γ, VASP relaxed 19 defect structures with PBEsol, and then, with r²SCAN, the best at each charge that the defect held. A relaxation stops, often at its first step in the second functional, once it is predicted to gain under 4 meV more in the first or 8 meV in the second, and that gain is counted. One that runs out of steps may have up to 50 meV left. The size correction (after Kumagai and Oba) uses a static permittivity of 9 to 54 by axis.", "Each charge's spin was chosen at a k-point that splits degenerate levels, and in PBEsol unless another came close there, so a higher one may be the true one. Only its likeliest places were calculated, so a lower one may have been missed. Only the nearest neighbours are listed, so longer bonds may be left out.", "The remaining notes are on the crystal's structure and ground state.", "The gap in r²SCAN is typically 20 to 30% too narrow, by our tests."], "caution": "Some of these results are doubtful; see the notes after them.", "values": {"host_band_gap_eV": 1.57, "stable_charges": [3, 1, 0, -1], "further_charges_may_be_stable": true, "transition_levels": [{"charges": "+3/+1", "above_valence_band_eV": 0.26, "below_conduction_band_eV": 1.31}, {"charges": "+1/0", "above_valence_band_eV": 0.59, "below_conduction_band_eV": 0.98}, {"charges": "0/-1", "above_valence_band_eV": 0.74, "below_conduction_band_eV": 0.84}]}, "structure": {"cell": {"a": 8.285, "b": 8.328, "c": 6.863, "beta": 124.58}, "sites": [["Na", "4e", 0, 0.1343, 0.25], ["Sb", "4e", 0, 0.6015, 0.25], ["S", "8f", 0.2213, 0.4114, 0.2407]], "relaxed_in": "r²SCAN", "starting_structure": "a measured one from the Crystallography Open Database"}, "ground_state": {"method": "r²SCAN", "program": "our DFT code", "energy_above_hull_meV_per_atom": 0, "magnetic_order": "none"}, "notes_on_the_results": {"notes": ["VASP then ran HSE06 on five of the defect's structures and on the perfect cell, with the atoms held. Those are the states that were stable in r²SCAN or might become so, and the hybrid hasn't tested any other charge. The valence-band top is the perfect cell's highest level, moved by r²SCAN's step from its k-point to the true top, and the gap of 1.6 eV is HSE06's by our DFT code. These values leave out spin–orbit coupling, which narrows the ground state's gap by 0.05 eV.", "As the Fermi level rises through the gap, the defect's charge goes from +3 to +1, then 0, then −1. (+3/+1) lies 0.26 eV above the valence-band top and 1.31 eV below the conduction-band bottom. It takes more than one electron at once (negative U), and there the charge +2 lies 0.13 eV higher. (+1/0) lies 0.59 eV above the valence-band top and 0.98 eV below the conduction-band bottom. (0/−1) lies 0.74 eV above the valence-band top and 0.84 eV below the conduction-band bottom.", "Counting from the valence-band top, the study from r²SCAN's energies, in the same gap, has (+3/+1) at 0.20 eV; (+1/0) at 0.46 eV; (0/−1) at 0.69 eV.", "At a charge of +3, it has 4 S at 2.52 to 2.69 Å and 1 Sb at 2.98 Å, and one Sb atom has moved 0.7 Å away from it. At a charge of +1, it has 1 S at 2.40 Å, 2 Sb at 2.88 to 2.92 Å and 1 Na at 2.92 Å, and one S atom has moved 0.8 Å away from it. At a charge of 0, with one unpaired electron and 46% of the atoms' spin on one Sb and one S, it has 3 S at 2.47 to 2.91 Å and 1 Sb at 2.81 Å, and one Sb atom has moved 1.2 Å away from it. At a charge of −1, it has 2 S at 2.45 to 2.87 Å, 1 Sb at 2.81 Å and 1 Na at 2.94 Å, and one Sb atom has moved 0.8 Å away from it.", "At a charge of +1 at least one starting structure didn't settle, or rearranged the whole cell, and is left out. That near the valence-band top, and at so high a charge, (+3/+1) may not lie in the gap at all, given the error of the correction for the cell's size. The search stops at a charge of +3, though the defect has more electrons to lose. So a level may be missing where the Fermi level is low.", "The charge 0 is stable by only 0.08 eV, which is within this method's error, so it may not be stable at all.", "The remaining notes are on the crystal's structure and ground state.", "The crystal's relaxation began in space group P-1 with 8 atoms in the primitive cell, and ended within 0.03 Å of the higher symmetry of space group C2/c."]}, "run_times": {"this_property": ["Our DFT code, r²SCAN single point, 2 runs (8 atoms): 5 s (4×4×4 k-mesh) and 21 s (240 k-points) on 4 vCPUs (Intel Xeon 6975P-C).", "Our DFT code, r²SCAN single point with band energies, 2 runs (8 atoms): 7 s (100 k-points, bands at 4 k-points) and 15 s (4×4×4 k-mesh, bands at 198 k-points) on 4 vCPUs (Intel Xeon 6975P-C).", "Our DFT code, HSE06 single point with band energies (8 atoms, 100 k-points, bands at 2 k-points): 1.7 min on 16 vCPUs (AMD EPYC).", "Our DFT code, r²SCAN DFPT Γ-point phonons, permittivity and Born charges with their ground state (8 atoms, 150 k-points, 448-point k-mesh for the density and further k-points of its own for the field's response): 2.0 min on 16 vCPUs (AMD EPYC).", "pydefect, finite-size charge corrections, 25 runs: 1 to 3 s each on 4 vCPUs, summing to 54 s.", "Its runs, timed or not, include those on the perfect crystal, and the semilocal search for the defect's structures."]}}